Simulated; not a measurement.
{"defect": "a dangling bond on O, backed by one Hf", "passivant": "Cl in place of the O", "place": "2.0 Å into the amorphous HfO₂ from interface 1, monolayer MoS₂ under amorphous HfO₂", "stack": "amorphous HfO₂ on monolayer MoS₂", "series": ["one dangling bond's passivants (at H194, a dangling bond on O, backed by one Hf) in a stack of amorphous HfO₂ on monolayer MoS₂, by the passivant", "Cl in place of the O on the dangling bonds in a stack of amorphous HfO₂ on monolayer MoS₂", "Cl in place of the X (X is the site's own atom), at the dangling bond that H194 leaves in a stack of amorphous HfO₂ on monolayer MoS₂, and in stacks of the same bonding, by the sheet's metal"], "model": "The clean cell has 198 atoms and is 12.7 × 11.0 Å in the plane. It repeats 6 Å of monolayer MoS₂ and 13 Å of amorphous HfO₂, with no vacuum. The periodic stack alternates unstrained monolayer MoS₂ with amorphous HfO₂, whose outermost O atoms are 11 Å apart, across van der Waals gaps. One S atom has a weak bond of 2.9 Å to an exposed Hf. The oxide's faces have 2.9 hydroxyl groups per nm². The oxide was melted and quenched alone, between flat walls, on the learned potential NEP89, and then annealed on the learned potential PET-MAD, while a restraint kept the film from polarising along the normal. This one was chosen from 8 that r²SCAN+rVV10 relaxed, by their energies, gaps, built-in fields and odd coordinations. r²SCAN+rVV10 aged it by keeping whichever of 252 local disturbances lowered it without ordering the glass further, and relaxed its atoms and its period. It is one model of many possible local structures.", "method": "Plane-wave PAW DFT in our DFT code, with waves that fade out about a cutoff of 510 eV and end at 561, the one k-point (¼, ¼, ¼) and 0.01 eV of Gaussian smearing. The meta-GGA r²SCAN and the screened hybrid HSE06 each relaxed all the atoms, at a fixed lattice. In this stack r²SCAN has rVV10 and HSE06 has D3(BJ), and the others have no dispersion. In the model that corrects for periodic images, the sheet has its bulk crystal's permittivities over one layer's spacing, and a further 0.6 Å of vacuum, with smoothed edges, parts it from the insulator on each side. That width was fitted to the far atoms' potentials in 58 charged states of such stacks with glasses, and in five with h-BN. The learned potential PET-MAD, which knows no charge, relaxed 20 starts of the bare defect and 11 with the passivant, and proposed their forms. Rough neutral single points, and then the relaxed states' orbitals, suggested which charges could be stable with the Fermi level between about -0.8 and 3.7 eV on HSE06's scale below. No charge past ±4 was tried, nor past ±2 in a cell that differs from the clean one only by an O atom or an added H. r²SCAN relaxed the likeliest forms, and any that were built by rule, with the charge +3, +2, +1, 0 or −1 when bare and +2, +1 or 0 with the passivant. HSE06 relaxed the lowest of them, and further starts. Each charge's lowest state was then solved again with a free spin and a search for lower electronic states. A charge counts only if it stays at the defect, and its periodic images are removed by this study's own solution of Komsa and Pasquarello's model for layered dielectrics. The single points are only of the charges that HSE06 holds. So small a cell can't show a shallow level. A layer's band edges are calculated apart, in the same functional on a k-mesh, and lined up by the potential at its inner atoms. They are the bulk material's, and lack a thin layer's confinement, though a monolayer's are those of the lone sheet. A crystal's have r²SCAN's shift from spin–orbit coupling, which nothing else has, and a glass's lie in the tails of its bands. No energy has vibrations or temperature.", "known_errors": "Against 10 measured activation energies of H₂'s reaction with dangling bonds and of the H's loss, with zero-point terms, HSE06 was 0.35 eV off on average (16% of their size). That missed our marks, but beat predicting no change between like cases. The others' mean misses were: HISS 0.36 eV (17%), r²SCAN 0.39 eV (18%). At the Si and Ge of a channel, its barriers counted from H₂ in the gas were on average 0.33 eV too low (21%), and its energies to free an H atom 0.48 eV too high (18%). Some of the measured barriers count from H₂ dissolved in the oxide, which could move that first error by 0.1 eV (6%) either way. Those are all in Si, SiGe, SiC or SiO₂, and no other material's, passivant's or step's energy was checked. r²SCAN's anharmonic X–H stretches were on average 2.6% from 12 measured ones, some of them on free surfaces. That failed our check, as it did no better between like cases than predicting no change. Against 10 measured levels of dangling bonds at Si and SiC under SiO₂, HSE06 was 0.58 eV off on average (28% of the gap). That failed our check, as it did no better between like cases than predicting no change. On Si its +1/0 levels were on average 0.31 eV too low (28%), and its 0/−1 levels 0.13 eV too high (12%). On SiC those of a C adatom over a second-layer C, which may not be the measured centre, were 2.01 eV too high (62%). Against 46 measured levels of main-group defects in bulk crystals, placed in the middle of such stacks' channels, HSE06 gave a value for 43, and was 0.13 eV off on average (7% of the gap). That missed our marks, but beat predicting no change between like cases. Against 24 measured levels of transition metals placed likewise, HSE06 was 0.18 eV off on average (13% of the gap). That passed our check. Against 9 measured levels in insulators, which are less surely assigned, HSE06 gave a value for 7, and was 0.54 eV off on average (8% of the insulator's calculated gap), mostly too low. That missed our marks, but beat predicting no change between like cases. Against 36 measured valence offsets at insulators, HSE06 was 0.73 eV off on average (36% of their size), mostly too low. That missed our marks, but beat predicting no change between like cases. HSE06's isotropic hyperfine couplings were a median of 22% from 9 measured ones. That missed our marks, but beat predicting no change between like cases. A 4×4 k-mesh moved r²SCAN's formation energies of seven defects by up to 0.03 eV (about 1%) in a stack on Si that is 12 Å wide, and a Si vacancy's by 0.18 eV (about 5%) in one of 11 Å. The search for forms had one round unless the method says two, and it can miss a lower one, above all in a glass. After one round, a harder search put some charge over 0.1 eV lower in r²SCAN in 18 of 70 random defects, by 0.55 eV on average (19% of those formation energies) and up to 1.3. After two, a third round did so in 8 of 50 others, by 0.47 eV on average (23% of those formation energies) and up to 1.0. A state with fewer than two unpaired electrons had our DFT code's light search for lower electronic states, and its standard one lowered none of 180 such states. In 139 defects, VASP's r²SCAN levels on the same structures differed by 0.02 eV on average (0.8% of the first layer's HSE06 gap). In 73 cases drawn at random, a wider search from another seed found a passivated form over 0.1 eV lower in r²SCAN for 21, by up to 3.44 eV (74% of its binding energy). In 69 cases, VASP's r²SCAN binding energy on the same structures differed by 0.03 eV on average (0.5%).", "notes": ["Bare: The defect may have further levels in its own layer's wider gap, since a charge whose orbital lies in the bands of monolayer MoS₂ can't be kept on it here.", "With the passivant: None of the other charges that were tried gave HSE06 a deep level in that range. This cell can't show a shallow level.", "With the passivant: The defect may have further levels in its own layer's wider gap, since a charge whose orbital lies in the bands of monolayer MoS₂ can't be kept on it here."], "conventions": "Edges, levels and orbitals count from each functional's own valence edge of monolayer MoS₂, where that layer comes nearest to the bare defect. A built-in field makes that edge vary with depth, which moves any energy that changes the charge. A binding energy is what it takes to remove the passivant, and a reaction energy is negative where passivation gives energy off. An energy at an edge or at mid-gap has the Fermi level there in monolayer MoS₂, and each defect in its lowest held charge. Atoms keep their numbers in the clean stack, added ones follow those, and z runs across the layers. Each near atom is at its periodic image nearest the defect, so a bond may cross the cell's edge. An IAO charge is an atom's charge in our DFT code's intrinsic atomic orbitals.", "band_edges_eV": {"HSE06": {"monolayer MoS₂": {"valence": 0.0, "conduction": 2.12}, "amorphous HfO₂": {"valence": -0.83, "conduction": 4.72}}, "HISS": {"monolayer MoS₂": {"valence": 0.0, "conduction": 2.14}, "amorphous HfO₂": {"valence": -1.27, "conduction": 5.09}}, "TASK": {"monolayer MoS₂": {"valence": 0.0, "conduction": 1.76}, "amorphous HfO₂": {"valence": -0.37, "conduction": 4.95}}, "r²SCAN": {"monolayer MoS₂": {"valence": 0.0, "conduction": 1.73}, "amorphous HfO₂": {"valence": -0.43, "conduction": 3.99}}}, "reaction_energy_at_mid-gap_eV": {"exchanging atoms with Cl₂ molecules and O₂ molecules": {"HSE06": -1.48, "HISS": -1.29, "r²SCAN": -1.0}}, "effect on the gap of monolayer MoS₂": {"bare, it has a deep level in the gap; with the passivant, it is neutral across the gap": ["HSE06", "HISS", "r²SCAN"]}, "lowest_held_charges_as_the_Fermi_level_rises_through_that_gap": {"bare": {"HSE06": ["+1", "−1"], "HISS": ["+1", "−1"], "TASK": ["+1", "0", "−1"], "r²SCAN": ["+1", "0", "−1"]}, "passivated": {"HSE06": ["0"], "HISS": ["0"], "r²SCAN": ["0"]}}, "charge_transition_levels_eV": {"bare": {"+1/0, which are never the lowest together in HSE06": {"HSE06": 0.94, "HISS": 1.04, "TASK": 0.27, "r²SCAN": 0.27}, "+1/−1": {"HSE06": 0.89, "HISS": 1.02, "TASK": 0.38, "r²SCAN": 0.42}, "0/−1, which are never the lowest together in HSE06": {"HSE06": 0.84, "HISS": 1.0, "TASK": 0.49, "r²SCAN": 0.58}}, "passivated": "No deep level was found."}, "agreement_of_the_functionals": {"all_give_the_reaction_with_the_elements_one_sign": true, "all_give_one_effect_on_the_gap": true}, "bare_at_mid-gap_in_HSE06": [{"charge": "−1", "net_spin_moment_mu_B": 0, "atoms": [{"atom": "O121", "bonds_angstrom": {"Hf79": 1.886, "Hf77": 2.066}, "bond_angles_degrees": [144.4], "iao_charge": -0.73, "iao_charge_in_the_clean_stack": -0.77}], "new_bonds_angstrom": {"Hf52–O143": 2.27, "Hf58–O159": 2.5, "Hf63–O168": 2.8, "Hf77–O121": 2.07}, "largest_move_of_a_host_atom_angstrom": {"within 5 Å": 1.13, "beyond": 0.29}, "localised_orbitals": [{"eV": -0.08, "spin": "both", "filling": 1.0, "share_on_the_near_atoms": 0.9, "largest_shares": {"O121": 0.46, "O138": 0.14, "O183": 0.11, "O120": 0.07}}], "included_correction_for_periodic_images_eV": 0.04}], "passivated_in_HSE06": [{"charge": "0", "net_spin_moment_mu_B": 0, "atoms": [{"atom": "Cl199", "bonds_angstrom": {"Hf79": 2.38}, "iao_charge": -0.39}], "new_bonds_angstrom": {"Hf79–Cl199": 2.38}, "largest_move_of_a_host_atom_angstrom": {"within 5 Å": 0.27, "beyond": 0.26}, "included_correction_for_periodic_images_eV": 0.0, "near_atoms_angstrom": {"Cl199": [0.0, 0.0, 0.0], "Hf79": [0.44, 0.87, 2.17], "S36": [0.97, 0.78, -2.74], "O183": [-1.57, -2.51, 0.58], "O170": [0.74, 2.74, 1.27], "O120": [0.66, -1.92, 2.36], "O167": [2.28, 0.13, 2.23], "O138": [-3.19, 0.34, 0.4], "O141": [-1.51, 1.78, 2.34], "S21": [-0.63, -1.97, -2.67], "S24": [-2.21, 0.77, -2.66], "H191": [2.21, -2.84, -0.08], "Hf77": [-3.22, -1.55, 1.04], "O100": [-0.31, -0.05, 3.9], "Hf53": [-0.25, -3.67, 1.43], "O155": [2.15, -3.45, 0.67], "Hf59": [2.8, -1.89, 2.38]}}], "charges_tried_and_not_held_with_the_passivant": {"HSE06": {"+1": "a hole lay in the stack's own filled states, wholly or in part"}, "r²SCAN": {"+2": "a hole lay in the stack's own filled states, wholly or in part", "+1": "a hole lay in the stack's own filled states, wholly or in part"}}, "run_times": ["r²SCAN relaxation in our DFT code, 13 runs (197 to 198 atoms): 98 to 682 s each on 16 vCPUs (AMD EPYC).", "search of the defect's forms with the learned potential PET-MAD, 2 runs (197 atoms): 141 to 210 s each on 16 vCPUs (AMD EPYC).", "r²SCAN single point with a search for lower states in our DFT code, 4 runs (197 to 198 atoms): 229 to 556 s each on 16 vCPUs (AMD EPYC).", "r²SCAN rough single points on the proposed forms in our DFT code, 3 runs (197 atoms): 87 to 148 s each on 16 vCPUs (AMD EPYC).", "HSE06 relaxation in our DFT code, 2 runs (197 to 198 atoms): 648 to 1,811 s each on 16 vCPUs (AMD EPYC).", "HSE06 single point with a search for lower states in our DFT code, 4 runs (197 to 198 atoms): 58 to 59 s each on one H200.", "HSE06 relaxation in our DFT code, 3 runs (197 atoms): 27 to 37 s each on one H200.", "HISS single point with a search for lower states in our DFT code, 3 runs (197 atoms): 76 to 87 s each on one H200.", "HISS single point with a search for lower states in our DFT code, 2 runs (197 to 198 atoms): 91 to 92 s each on one H100.", "TASK single point with a search for lower states in our DFT code, 4 runs (197 to 198 atoms): 264 to 665 s each on 16 vCPUs (AMD EPYC).", "r²SCAN relaxation in our DFT code, 6 runs (197 atoms): 16 to 32 s each on one H100.", "r²SCAN single point with a search for lower states in our DFT code (197 atoms): 26 s on one H100.", "HSE06 relaxation in our DFT code, 2 runs (197 atoms): 20 to 38 s each on one H100.", "HSE06 single point with a search for lower states in our DFT code (197 atoms): 55 s on one H100."]}